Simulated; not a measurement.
{"formula": "ZnInAlTe2Se2", "space_group": "P1", "property": "electronic permittivity and Born charges", "method": {"name": "HSE06 perturbation theory, with the ions held, on the structure from r²SCAN+rVV10", "program": "dft", "known_error": "In our tests of HSE06 on 19 crystals without moments, the electronic permittivity was typically 2% from the measured one, and at worst 35% too low."}, "notes": ["The indices and the reflectance, at normal incidence, hold well below the gap and above the vibrations, and the polarisability is by Clausius and Mossotti's relation. A single permittivity is a mean over directions, and the single index and the reflectance follow from the mean electronic permittivity. The principal indices are listed lowest first, and the birefringence is their spread.", "Tensors have x along a and y in the plane of a and b, and a Born tensor is that of the atom at its site's listed position, with a row for each direction of the field. An element's sites are numbered in the structure's order.", "The structure's stability wasn't tested in HSE06.", "The values leave out spin–orbit coupling.", "The remaining notes are on the crystal's structure and ground state.", "The gap in r²SCAN+rVV10 is typically 20 to 30% too narrow, by our tests.", "With spin–orbit coupling a gap in r²SCAN+rVV10 is usually too narrow, so it needn't be nearer the real one than the gap without."], "values": {"electronic_permittivity": 7.02, "refractive_index": 2.65, "principal_refractive_indices": [2.624, 2.642, 2.684], "birefringence": 0.06, "reflectance_below_the_gap": 0.204, "electronic_polarisability_Å3_per_formula_unit": 31.8, "electronic_permittivity_tensor": [[6.9, -0.02, 0.05], [-0.02, 7.09, -0.11], [0.05, -0.11, 7.09]], "born_charges_e": [{"site": "Zn", "mean": 2.08, "tensor": [[2.17, 0.42, 0], [-0.44, 2.23, 0.01], [-0.06, 0.01, 1.84]]}, {"site": "In", "mean": 2.81, "tensor": [[2.58, 0.04, -0.01], [-0.06, 2.56, -0.04], [0, 0.08, 3.28]]}, {"site": "Al", "mean": 2.45, "tensor": [[2.47, -0.73, 0.01], [0.74, 2.54, 0.02], [0.07, 0.07, 2.35]]}, {"site": "Te1", "mean": -1.6, "tensor": [[-1.44, -0.46, 0.21], [-0.54, -1.71, -0.5], [0.14, -0.32, -1.65]]}, {"site": "Te2", "mean": -1.55, "tensor": [[-1.61, 0.58, -0.36], [0.42, -1.47, -0.41], [-0.26, -0.31, -1.58]]}, {"site": "Se1", "mean": -2.1, "tensor": [[-2.16, 0.46, 0.67], [0.4, -2.0, 0.34], [0.32, 0.14, -2.13]]}, {"site": "Se2", "mean": -2.09, "tensor": [[-2.01, -0.31, -0.51], [-0.53, -2.15, 0.58], [-0.22, 0.33, -2.1]]}]}, "structure": {"cell": {"a": 5.735, "b": 5.843, "c": 7.154, "alpha": 112.98, "beta": 113.24, "gamma": 90.08}, "sites": [["Zn", "1a", 0, 0, 0], ["In", "1a", 0.2698, 0.7639, 0.4976], ["Al", "1a", 0.4985, 0.5338, 0.9952], ["Te", "1a", 0.0924, 0.167, 0.7368], ["Te", "1a", 0.8464, 0.37, 0.2586], ["Se", "1a", 0.3969, 0.8993, 0.2369], ["Se", "1a", 0.6493, 0.6235, 0.7569]], "relaxed_in": "r²SCAN+rVV10", "starting_structure": "a calculated one from the Open Quantum Materials Database"}, "ground_state": {"method": "r²SCAN+rVV10", "program": "dft", "energy_above_hull_meV_per_atom": 53, "magnetic_order": "none"}, "run_times": {"this_property": ["HSE06 single point (7 atoms, 3×3×3 k-mesh): 15 s on 16 vCPUs (Intel Xeon).", "HSE06 DFPT permittivity and Born charges with their ground state (7 atoms, 3×3×3 k-mesh, 6×6×6 k-mesh for the field's response in a reduced basis, 8×8×8 k-mesh for the sum of the electric susceptibility, 12-point k-mesh for the exact exchange in that response): 18 min on 32 vCPUs (Intel Xeon).", "Together these used 9.8 vCPU-hours."]}}